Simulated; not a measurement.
{"formula": "Cs2Cu3NiF10", "space_group": "P-1", "property": "magnetic ground state among collinear orders", "method": {"name": "r²SCAN+U (U = 3 eV on Cu and 2.4 eV on Ni)", "program": "dft", "known_error": "On oxides and halides with a U in our tests, it told rightly whether a magnet has a net moment or is an antiferromagnet in 158 of 184, missed measured ordered moments by 0.3 μB on average, and gave an order to 10 of 11 that really have none. Its competing phases and elements may have used any of our builds. Put on one zero, their energies agreed within 0.13 meV per atom in nine of ten, but about one magnetic run in fifty ended in another state."}, "notes": ["The moments are spins alone, and a site's is that within a sphere whose radius is about 0.4 of its atom's shortest bond.", "A label such as Cu1 counts that element's sites, in the structure's order.", "In our tests on five chlorides and bromides, the gap in r²SCAN with a U was up to 1.5 eV too narrow. We have tested no fluoride, whose gap may be several eV too narrow.", "Where Cu is beyond divalent, the gap and the moments can be false: r²SCAN with a U gave both to LaCuO₃, whose films are paramagnetic metals (Wang et al., arXiv:2504.07369, 2025)."], "caution": "Some of these results are doubtful; see the notes after them.", "values": {"magnetic_order": "ferrimagnetic", "kind_of_order_is_decided_in_this_method": true, "net_moment_μB_per_formula_unit": 1.0, "magnetisation_T": 0.048, "site_moments_μB": {"Cu1": 0.79, "Cu2": 0.76, "Cu3": 0.81, "Ni": -1.73, "F1": 0.06, "F3": 0.03, "F4": 0.08}, "list_of_orders": [{"order": "the ground state's order (spins opposed in none of the Cu1–Cu3 pairs at 3.24 Å, none of the Cu1–Cu2 pairs at 3.40 Å, all of the Cu3–Ni pairs at 3.56 Å, all of the Cu1–Ni pairs at 3.59 Å and all of the Cu2–Ni pairs at 3.61 Å)", "energy_meV_per_magnetic_atom": -18.1}, {"order": "spins opposed in half of the Cu1–Cu3 pairs at 3.24 Å, none of the Cu1–Cu2 pairs at 3.40 Å, half of the Cu3–Ni pairs at 3.56 Å, all of the Cu1–Ni pairs at 3.59 Å and all of the Cu2–Ni pairs at 3.61 Å", "energy_meV_per_magnetic_atom": -15.6}, {"order": "spins opposed in none of the Cu1–Cu3 pairs at 3.24 Å, half of the Cu1–Cu2 pairs at 3.40 Å, all of the Cu3–Ni pairs at 3.56 Å, all of the Cu1–Ni pairs at 3.59 Å and half of the Cu2–Ni pairs at 3.61 Å", "energy_meV_per_magnetic_atom": -15.4}, {"order": "spins opposed in all of the Cu1–Cu3 pairs at 3.24 Å, none of the Cu1–Cu2 pairs at 3.40 Å, none of the Cu3–Ni pairs at 3.56 Å, all of the Cu1–Ni pairs at 3.59 Å and all of the Cu2–Ni pairs at 3.61 Å", "energy_meV_per_magnetic_atom": -13.6}, {"order": "parallel spins", "energy_meV_per_magnetic_atom": 0}]}, "structure": {"cell": {"a": 6.466, "b": 6.81, "c": 7.14, "alpha": 98.48, "beta": 116.5, "gamma": 110.67}, "sites": [["Cs", "2i", 0.2268, 0.3688, 0.6297], ["Cu", "1a", 0, 0, 0], ["Cu", "1c", 0, 0.5, 0], ["Cu", "1d", 0.5, 0, 0], ["Ni", "1f", 0.5, 0, 0.5], ["F", "2i", 0.1311, 0.7261, 0.9044], ["F", "2i", 0.1926, 0.035, 0.3045], ["F", "2i", 0.2831, 0.6658, 0.3044], ["F", "2i", 0.3165, 0.1886, 0.0176], ["F", "2i", 0.3521, 0.9464, 0.6914]], "relaxed_in": "r²SCAN+U (U = 3 eV on Cu and 2.4 eV on Ni)", "starting_structure": "a calculated one from the Alexandria database"}, "ground_state": {"method": "r²SCAN+U", "program": "dft", "energy_above_hull_meV_per_atom": 0}, "notes_on_the_results": {"notes": ["By their coarse meshes of k-points, the list's energies can be several meV off.", "Spins are parallel out to 3.40 Å, and opposed in all of the Cu3–Ni pairs at 3.57 Å and in all of the Cu1–Ni pairs at 3.59 Å.", "This is the lowest state found from 34 collinear starts. The list's distances and energies, per Cu or Ni atom, are from rougher runs with fewer k-points, on the structure relaxed from parallel spins. With the two compared states relaxed and with the full k-points, this state lies 18.9 meV per Cu or Ni atom below parallel spins. The list leaves out further states, from −14.8 up.", "The electrons with a U may settle in several states, and this is the lowest that a search found in this cell."]}}